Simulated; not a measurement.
{"material": "NaNb₀.₅Sb₀.₅O₃/BiAlO₃ on NaNb₀.₅Sb₀.₅O₃(001)", "family": "junctions of perovskite oxides", "design": {"substrate": "NaNb0.5Sb0.5O3", "face": "001", "first": "NaNb0.5Sb0.5O3", "second": "BiAlO3"}, "junction": "NaNb₀.₅Sb₀.₅O₃/BiAlO₃ on NaNb₀.₅Sb₀.₅O₃(001)", "structure": "perovskite", "substrate": "NaNb₀.₅Sb₀.₅O₃", "face": "(001)", "method": {"program": "dft", "version": "0.2.0 for most permittivities and relaxations of superlattices", "settings": "PAW at 520 eV. Each layer is relaxed in r²SCAN as a strained bulk crystal. Its band edges are those of a dielectric-dependent hybrid, which is PBE0 with its share of exact exchange set once to the inverse of the layer's electronic permittivity in r²SCAN. r²SCAN adds the shifts from a finer k-mesh and from spin–orbit coupling. The potentials at the atoms of an r²SCAN superlattice line up the two layers, whose middles are held while the interfaces relax, and the barriers are the mean of its two interfaces'."}, "check_against_measurements": {"summary": "The barrier for holes was compared with five measured junctions (Schafranek et al., 2011; Treske et al., 2015; Baniecki et al., 2017; Kim et al., 2019; Hoffmann et al., 2026), which are too few for a verdict. Two of the five are photoemission values that their authors think 0.3 and 0.4 eV too small, and two more junctions were left out since laboratories disagree. Its mean error was 0.58 eV in a value, more than the measured values' mean size of 0.34 eV, and 0.43 eV in a change between two junctions, which beats predicting no change (0.73 eV) only through one of the five. Two barriers calculated as 1.1 eV were measured as 0.16 and 0.30 eV, and one calculated as −0.54 eV as 0.15 eV. HSE06, which hadn't been chosen beforehand, did better on the same five, with 0.37 eV in a value and 0.16 eV in a change. The barrier for electrons did worse than predicting no change, with a mean error of 1.2 eV on six junctions, whose values were derived from valence offsets and gaps, or from tunnelling fits that their authors call underestimates (Kim et al., 2017 and 2019; Cho et al., 2021). Alloys and the gaps are unchecked.", "properties": {"barrier for holes": {"bar": "missed, with too few cases, an error in a change of 0.43 eV, against a bar of 0.35 and 0.73 for predicting no change, and an error in a value of 0.58 eV, against a bar of 0.17", "least_change_taken_as_resolved": "0.75 eV"}}, "failed": {"barrier for electrons": "an error in a change of 0.83 eV, against a bar of 0.13 and 0.27 for predicting no change"}}, "warnings": "An alloy is one small ordered cell, the interfaces are undoped, and the atoms don't vibrate. Whether a layer could be grown, or would relax its strain, separate or take another structure, is untested. Each bulk layer keeps a centre of inversion, so a ferroelectric is calculated unpolarised. The superlattice's free planes can polarise. In five junctions with a titanate, barring their moves in the plane changed the r²SCAN line-up by up to 0.05 eV. Relaxed in the DFT code's r²SCAN, eleven alloys' lattice constants lay from 0.1% below to 0.8% above the interpolated ones, so an alloy's strains can be out by that much. Two B cations in equal amounts are in rock-salt order, whose gap may be far from a random alloy's. The layers share an AO plane at one interface and a BO₂ plane at the other, and the barriers are the mean of the two. Those planes leave no charge even where the cations' valences differ, so any electron gas is left out.", "definitions": "The barrier for electrons is the second layer's conduction edge less the first's, and that for holes is the first's valence edge less the second's. Of the four methods, the last is the result, and the only one that the check against measurements speaks of. The substrate only sets the lattice in the plane. Strain is positive under tension, against a lattice that in an alloy is interpolated linearly between calculated ones.", "barriers_from_the_first_layer_into_the_second_eV": {"r²SCAN": {"electrons": -0.247, "holes": -0.54}, "HSE06": {"electrons": -0.471, "holes": -0.702}, "dielectric-dependent hybrid": {"electrons": -0.604, "holes": -0.997}, "that hybrid with spin–orbit coupling": {"electrons": -1.066, "holes": -0.948}}, "calculated_alignment": "straddling (type I)", "layers": [{"material": "NaNb₀.₅Sb₀.₅O₃", "is_an_ordered_model_of_an_alloy": true, "strains_along_the_cell_vectors_in_the_plane_percent": [0.0, 0.0], "principal_strains_in_the_plane_percent": [0.0, 0.0], "strain_along_the_growth_percent": 0.29, "mean_bonds_A": {"Nb–O": 1.978, "Sb–O": 1.973}, "mean_B_O_B_angles_degrees": {"in the plane": 155.4, "across the plane": 156.7}, "electronic_permittivity_r2scan": 4.34, "share_of_exact_exchange": 0.23, "orbitals_of_the_edges_r2scan": {"valence": {"O 2p": 0.999}, "conduction": {"O 2s": 0.131, "O 2p": 0.165, "Nb 4d": 0.458, "Sb 5s": 0.242}}, "gap_eV": {"r²SCAN": 3.311, "HSE06": 4.331, "dielectric-dependent hybrid": 4.901, "that hybrid with spin–orbit coupling": 4.894}, "structure_before_relaxing_A": {"symbols": ["O", "O", "O", "O", "O", "O", "O", "O", "O", "O", "O", "O", "Nb", "Sb", "Sb", "Nb", "Na", "Na", "Na", "Na"], "cell": [[5.459, 0.0, 0.0], [0.0, 5.459, 0.0], [0.0, 0.0, 7.72]], "positions": [[1.228275, 1.501225, -0.193005], [3.957775, 1.228275, 0.193005], [1.501225, 4.230725, -0.193005], [4.230725, 3.957775, 0.193005], [0.272943, 0.0, 1.93], [2.456557, 2.7295, 1.93], [1.228275, 1.501225, 4.053005], [3.957775, 1.228275, 3.666995], [1.501225, 4.230725, 4.053005], [4.230725, 3.957775, 3.666995], [-0.272943, 0.0, 5.79], [3.002443, 2.7295, 5.79], [0.0, 0.0, 0.0], [2.7295, 2.7295, 0.0], [0.0, 0.0, 3.86], [2.7295, 2.7295, 3.86], [2.7295, 0.0, 1.93], [0.0, 2.7295, 1.93], [2.7295, 0.0, 5.79], [0.0, 2.7295, 5.79]]}, "structure_after_relaxing_A": {"symbols": ["O", "O", "O", "O", "O", "O", "O", "O", "O", "O", "O", "O", "Nb", "Sb", "Sb", "Nb", "Na", "Na", "Na", "Na"], "cell": [[5.459, 0.0, 0.0], [0.0, 5.459, 0.0], [6.9e-05, 0.0, 7.742594]], "positions": [[1.14559, 1.584361, 7.456179], [3.869016, 1.146633, 0.280171], [1.590053, 4.312367, 7.462423], [4.313478, 3.874639, 0.286415], [0.391105, 0.081729, 1.938548], [2.338429, 2.811229, 1.932749], [1.13955, 1.582867, 4.151469], [3.875056, 1.145139, 3.584882], [1.584012, 4.313861, 4.157712], [4.319519, 3.876133, 3.591126], [5.067964, -0.081729, 5.804047], [3.120639, 2.647771, 5.809845], [0.0, 0.0, 0.0], [2.7295, 2.7295, -0.0], [3.4e-05, 0.0, 3.871297], [2.729534, 2.7295, 3.871297], [2.750553, -0.148331, 1.932888], [-0.021019, 2.581169, 1.938409], [2.708515, 0.148331, 5.809707], [0.021087, 2.877831, 5.804185]]}}, {"material": "BiAlO₃", "is_an_ordered_model_of_an_alloy": false, "strains_along_the_cell_vectors_in_the_plane_percent": [2.04, 2.04], "principal_strains_in_the_plane_percent": [2.04, 2.04], "strain_along_the_growth_percent": -1.11, "mean_bonds_A": {"Al–O": 1.932}, "mean_B_O_B_angles_degrees": {"in the plane": 164.3, "across the plane": 159.8}, "electronic_permittivity_r2scan": 5.74, "share_of_exact_exchange": 0.174, "orbitals_of_the_edges_r2scan": {"valence": {"O 2s": 0.005, "O 2p": 0.835, "Al 3p": 0.007, "Bi 6s": 0.129, "Bi 6p": 0.023}, "conduction": {"O 2s": 0.123, "O 2p": 0.081, "Al 3s": 0.012, "Bi 6p": 0.783}}, "gap_eV": {"r²SCAN": 2.524, "HSE06": 3.158, "dielectric-dependent hybrid": 3.3, "that hybrid with spin–orbit coupling": 2.88}, "structure_before_relaxing_A": {"symbols": ["O", "O", "O", "O", "O", "O", "O", "O", "O", "O", "O", "O", "Al", "Al", "Al", "Al", "Bi", "Bi", "Bi", "Bi"], "cell": [[5.459, 0.0, 0.0], [0.0, 5.459, 0.0], [0.0, 0.0, 7.474004]], "positions": [[1.228275, 1.501225, -0.186876], [3.957775, 1.228275, 0.186876], [1.501225, 4.230725, -0.186876], [4.230725, 3.957775, 0.186876], [0.272912, 0.0, 1.868501], [2.456588, 2.7295, 1.868501], [1.228275, 1.501225, 3.923878], [3.957775, 1.228275, 3.550126], [1.501225, 4.230725, 3.923878], [4.230725, 3.957775, 3.550126], [-0.272912, 0.0, 5.605503], [3.002412, 2.7295, 5.605503], [0.0, 0.0, 0.0], [2.7295, 2.7295, 0.0], [0.0, 0.0, 3.737002], [2.7295, 2.7295, 3.737002], [2.7295, 0.0, 1.868501], [0.0, 2.7295, 1.868501], [2.7295, 0.0, 5.605503], [0.0, 2.7295, 5.605503]]}, "structure_after_relaxing_A": {"symbols": ["O", "O", "O", "O", "O", "O", "O", "O", "O", "O", "O", "O", "Al", "Al", "Al", "Al", "Bi", "Bi", "Bi", "Bi"], "cell": [[5.459, 0.0, 0.0], [0.0, 5.459, 0.0], [0.0, 0.0, 7.480891]], "positions": [[1.406552, 1.324455, 7.220538], [4.136052, 1.405045, 0.260353], [1.322948, 4.053955, 7.220538], [4.052448, 4.134545, 0.260353], [0.305651, 0.131465, 1.870223], [2.423849, 2.860965, 1.870223], [1.406552, 1.324455, 4.000799], [4.136052, 1.405045, 3.480093], [1.322948, 4.053955, 4.000799], [4.052448, 4.134545, 3.480093], [5.153349, -0.131465, 5.610668], [3.035151, 2.598035, 5.610668], [0.0, 0.0, 0.0], [2.7295, 2.7295, 0.0], [0.0, 0.0, 3.740446], [2.7295, 2.7295, 3.740446], [2.81887, -0.291016, 1.870223], [-0.08937, 2.438484, 1.870223], [2.64013, 0.291016, 5.610668], [0.08937, 3.020516, 5.610668]]}}], "superlattice": {"thicknesses_A": {"BiAlO₃": 20.6, "NaNb₀.₅Sb₀.₅O₃": 25.2}, "atoms_held": [1, 3, 6, 8, 11, 14, 17, 20, 23, 26, 29, 31, 34, 36, 39, 42, 45, 48, 51, 53, 56, 59, 63, 66, 70, 73, 76, 79, 82, 85, 89, 92, 95, 98, 102, 105, 108, 111, 115, 118], "structure_before_relaxing_A": {"symbols": ["O", "O", "O", "O", "O", "O", "O", "O", "O", "O", "O", "O", "O", "O", "O", "O", "O", "O", "O", "O", "O", "O", "O", "O", "O", "O", "O", "O", "O", "O", "O", "O", "O", "Al", "Al", "Al", "Al", "Al", "Al", "Al", "Al", "Al", "Al", "Al", "Bi", "Bi", "Bi", "Bi", "Bi", "Bi", "Bi", "Bi", "Bi", "Bi", "Bi", "O", "O", "O", "O", "O", "O", "O", "O", "O", "O", "O", "O", "O", "O", "O", "O", "O", "O", "O", "O", "O", "O", "O", "O", "O", "O", "O", "O", "O", "O", "O", "O", "O", "O", "O", "O", "O", "O", "O", "Nb", "Nb", "Nb", "Sb", "Sb", "Sb", "Sb", "Sb", "Sb", "Sb", "Nb", "Nb", "Nb", "Na", "Na", "Na", "Na", "Na", "Na", "Na", "Na", "Na", "Na", "Na", "Na", "Na"], "cell": [[5.459, 0.0, 0.0], [0.0, 5.459, 0.0], [0.000224, 0.0, 45.735881]], "positions": [[1.406776, 1.324455, 45.475528], [1.406552, 1.324455, 7.220538], [1.406552, 1.324455, 14.701429], [4.136052, 1.405045, 7.741244], [4.136052, 1.405045, 15.222135], [1.323172, 4.053955, 45.475528], [1.322948, 4.053955, 7.220538], [1.322948, 4.053955, 14.701429], [4.052448, 4.134545, 7.741244], [4.052448, 4.134545, 15.222135], [0.305651, 0.131465, 1.870223], [0.305651, 0.131465, 9.351114], [0.305651, 0.131465, 16.832005], [2.423849, 2.860965, 1.870223], [2.423849, 2.860965, 9.351114], [2.423849, 2.860965, 16.832005], [1.406552, 1.324455, 4.000799], [1.406552, 1.324455, 11.48169], [1.406552, 1.324455, 18.962581], [4.136052, 1.405045, 3.480093], [4.136052, 1.405045, 10.960984], [4.136052, 1.405045, 18.441875], [1.322948, 4.053955, 4.000799], [1.322948, 4.053955, 11.48169], [1.322948, 4.053955, 18.962581], [4.052448, 4.134545, 3.480093], [4.052448, 4.134545, 10.960984], [4.052448, 4.134545, 18.441875], [5.153349, 5.327535, 5.610668], [5.153349, 5.327535, 13.091559], [3.035151, 2.598035, 5.610668], [3.035151, 2.598035, 13.091559], [3.035151, 2.598035, 20.57245], [-0.0, -0.0, -0.0], [5.459, -0.0, 7.480891], [5.459, -0.0, 14.961782], [2.7295, 2.7295, 7.480891], [2.7295, 2.7295, 14.961782], [5.459, -0.0, 3.740446], [5.459, -0.0, 11.221337], [5.459, -0.0, 18.702228], [2.7295, 2.7295, 3.740446], [2.7295, 2.7295, 11.221337], [2.7295, 2.7295, 18.702228], [2.81887, 5.167984, 1.870223], [2.81887, 5.167984, 9.351114], [2.81887, 5.167984, 16.832005], [5.36963, 2.438484, 1.870223], [5.36963, 2.438484, 9.351114], [5.36963, 2.438484, 16.832005], [2.64013, 0.291016, 5.610668], [2.64013, 0.291016, 13.091559], [0.08937, 3.020516, 5.610668], [0.08937, 3.020516, 13.091559], [0.08937, 3.020516, 20.57245], [1.145539, 1.584361, 22.221684], [1.145608, 1.584361, 29.964278], [1.145677, 1.584361, 37.706872], [3.869034, 1.146633, 22.78827], [3.869103, 1.146633, 30.530864], [3.869172, 1.146633, 38.273458], [3.869016, 1.146633, 0.280171], [1.590002, 4.312367, 22.227928], [1.590071, 4.312367, 29.970522], [1.59014, 4.312367, 37.713116], [4.313496, 3.874639, 22.794514], [4.313565, 3.874639, 30.537108], [4.313634, 3.874639, 38.279702], [4.313478, 3.874639, 0.286415], [0.391123, 0.081729, 24.446647], [0.391192, 0.081729, 32.189241], [0.391261, 0.081729, 39.931835], [2.338447, 2.811229, 24.440848], [2.338516, 2.811229, 32.183442], [2.338585, 2.811229, 39.926036], [1.139568, 1.582867, 26.659568], [1.139637, 1.582867, 34.402162], [1.139706, 1.582867, 42.144756], [3.875074, 1.145139, 26.092981], [3.875143, 1.145139, 33.835575], [3.875212, 1.145139, 41.578169], [1.58403, 4.313861, 26.665811], [1.584099, 4.313861, 34.408405], [1.584168, 4.313861, 42.150999], [4.319537, 3.876133, 26.099225], [4.319606, 3.876133, 33.841819], [4.319675, 3.876133, 41.584413], [5.067913, 5.377271, 20.569552], [5.067982, 5.377271, 28.312146], [5.068051, 5.377271, 36.05474], [5.06812, 5.377271, 43.797334], [3.120657, 2.647771, 28.317944], [3.120726, 2.647771, 36.060538], [3.120795, 2.647771, 43.803132], [5.459018, -0.0, 22.508099], [5.459087, -0.0, 30.250693], [5.459156, -0.0, 37.993287], [2.729518, 2.7295, 22.508099], [2.729587, 2.7295, 30.250693], [2.729656, 2.7295, 37.993287], [2.7295, 2.7295, -0.0], [5.459052, -0.0, 26.379396], [5.459121, -0.0, 34.12199], [5.45919, -0.0, 41.864584], [2.729552, 2.7295, 26.379396], [2.729621, 2.7295, 34.12199], [2.72969, 2.7295, 41.864584], [2.750571, 5.310669, 24.440987], [2.75064, 5.310669, 32.183581], [2.750709, 5.310669, 39.926175], [5.437999, 2.581169, 24.446508], [5.438068, 2.581169, 32.189102], [5.438137, 2.581169, 39.931696], [2.708464, 0.148331, 20.575212], [2.708533, 0.148331, 28.317806], [2.708602, 0.148331, 36.0604], [2.708671, 0.148331, 43.802994], [0.021105, 2.877831, 28.312284], [0.021174, 2.877831, 36.054878], [0.021243, 2.877831, 43.797472]]}, "structure_after_relaxing_A": {"symbols": ["O", "O", "O", "O", "O", "O", "O", "O", "O", "O", "O", "O", "O", "O", "O", "O", "O", "O", "O", "O", "O", "O", "O", "O", "O", "O", "O", "O", "O", "O", "O", "O", "O", "Al", "Al", "Al", "Al", "Al", "Al", "Al", "Al", "Al", "Al", "Al", "Bi", "Bi", "Bi", "Bi", "Bi", "Bi", "Bi", "Bi", "Bi", "Bi", "Bi", "O", "O", "O", "O", "O", "O", "O", "O", "O", "O", "O", "O", "O", "O", "O", "O", "O", "O", "O", "O", "O", "O", "O", "O", "O", "O", "O", "O", "O", "O", "O", "O", "O", "O", "O", "O", "O", "O", "O", "Nb", "Nb", "Nb", "Sb", "Sb", "Sb", "Sb", "Sb", "Sb", "Sb", "Nb", "Nb", "Nb", "Na", "Na", "Na", "Na", "Na", "Na", "Na", "Na", "Na", "Na", "Na", "Na", "Na"], "cell": [[5.459, 0.0, 0.0], [0.0, 5.459, 0.0], [0.000224, 0.0, 45.735881]], "positions": [[1.067107, 1.65751, 45.529486], [1.406552, 1.324455, 7.220538], [1.406079, 1.323113, 14.716499], [4.136052, 1.405045, 7.741244], [4.146755, 1.419114, 15.189736], [1.601179, 4.400204, 45.504645], [1.322948, 4.053955, 7.220538], [1.306275, 4.043864, 14.712666], [4.052448, 4.134545, 7.741244], [4.024588, 4.157692, 15.202101], [0.281309, 0.146298, 1.843384], [0.305651, 0.131465, 9.351114], [0.24244, 0.135407, 16.829831], [2.366684, 2.805447, 1.887686], [2.423849, 2.860965, 9.351114], [2.462064, 2.8662, 16.827344], [1.346207, 1.359571, 3.995324], [1.406552, 1.324455, 11.48169], [1.357058, 1.365327, 18.902647], [4.028558, 1.312054, 3.48388], [4.136052, 1.405045, 10.960984], [4.213476, 1.55224, 18.529879], [1.348761, 4.075909, 4.00488], [1.322948, 4.053955, 11.48169], [1.263006, 4.010929, 18.901449], [4.08061, 4.080725, 3.485003], [4.052448, 4.134545, 10.960984], [3.998179, 4.217094, 18.501864], [5.144388, 5.327485, 5.610969], [5.153349, 5.327535, 13.091559], [3.02843, 2.597505, 5.615045], [3.035151, 2.598035, 13.091559], [3.039431, 2.685224, 20.594335], [0.055046, -0.013662, -0.132969], [5.459, 0.0, 7.480891], [5.440728, -0.003551, 14.952019], [2.7295, 2.7295, 7.480891], [2.749594, 2.723524, 14.952952], [5.451228, -0.019809, 3.738505], [5.459, 0.0, 11.221337], [5.492008, -0.078116, 18.711148], [2.747998, 2.751015, 3.768681], [2.7295, 2.7295, 11.221337], [2.69093, 2.724087, 18.724362], [2.875627, 5.304395, 1.904598], [2.81887, 5.167984, 9.351114], [2.827791, 5.115629, 16.8477], [5.459603, 2.413379, 1.846494], [5.36963, 2.438484, 9.351114], [5.445123, 2.397119, 16.799027], [2.6562, 0.297831, 5.59733], [2.64013, 0.291016, 13.091559], [0.107067, 3.019297, 5.613706], [0.08937, 3.020516, 13.091559], [0.013387, 2.547529, 20.266045], [1.105096, 1.644102, 22.28298], [1.145608, 1.584361, 29.964278], [1.142656, 1.585314, 37.710066], [3.867299, 1.164493, 22.817578], [3.869103, 1.146633, 30.530864], [3.864677, 1.148957, 38.273829], [3.94129, 1.255145, 0.316379], [1.601368, 4.35115, 22.256726], [1.590071, 4.312367, 29.970522], [1.589724, 4.314475, 37.714767], [4.315789, 3.877065, 22.782283], [4.313565, 3.874639, 30.537108], [4.309201, 3.872848, 38.280094], [4.231154, 4.015492, 0.331344], [0.391162, 0.087388, 24.463146], [0.391192, 0.081729, 32.189241], [0.37056, 0.075935, 39.946457], [2.345687, 2.840511, 24.451804], [2.338516, 2.811229, 32.183442], [2.331395, 2.810505, 39.908024], [1.140941, 1.591846, 26.665196], [1.139637, 1.582867, 34.402162], [1.141804, 1.593637, 42.127929], [3.874026, 1.152367, 26.102634], [3.875143, 1.145139, 33.835575], [3.873391, 1.146678, 41.577754], [1.58762, 4.322367, 26.682328], [1.584099, 4.313861, 34.408405], [1.598727, 4.314574, 42.132221], [4.324517, 3.880309, 26.107101], [4.319606, 3.876133, 33.841819], [4.317852, 3.874217, 41.586223], [5.154394, 5.562837, 20.588919], [5.064756, 5.381449, 28.316104], [5.068051, 5.377271, 36.05474], [5.078517, 5.367679, 43.824905], [3.126253, 2.650375, 28.322748], [3.120726, 2.647771, 36.060538], [3.133182, 2.633125, 43.774501], [5.443421, -0.033104, 22.520653], [5.459087, 0.0, 30.250693], [5.457776, -0.000522, 38.010355], [2.71925, 2.729636, 22.522759], [2.729587, 2.7295, 30.250693], [2.728321, 2.730131, 37.978837], [2.69232, 2.777106, -0.103915], [5.46007, 0.005875, 26.388125], [5.459121, 0.0, 34.12199], [5.455554, 3.3e-05, 41.916019], [2.731342, 2.738418, 26.390732], [2.729621, 2.7295, 34.12199], [2.723329, 2.730081, 41.813004], [2.738265, 5.326227, 24.464796], [2.75064, 5.310669, 32.183581], [2.7451, 5.318219, 39.926471], [5.435718, 2.562659, 24.463382], [5.438068, 2.581169, 32.189102], [5.431933, 2.574981, 39.933523], [2.729667, -0.042876, 20.38827], [2.710115, 0.154504, 28.326194], [2.708602, 0.148331, 36.0604], [2.747025, 0.130279, 43.763634], [0.022316, 2.882349, 28.317312], [0.021174, 2.877831, 36.054878], [0.001162, 2.880635, 43.754295]]}}, "run_times": ["r²SCAN relaxation of a strained layer in the DFT code, 4 runs (20 atoms): 46 to 81 s each on 16 vCPUs (Intel Xeon).", "r²SCAN bands and permittivity of a strained layer in the DFT code, 2 runs (20 atoms): 78 to 101 s each on 16 vCPUs (Intel Xeon).", "r²SCAN, HSE06, dielectric-dependent hybrid and spin–orbit levels of a strained layer in the DFT code, 2 runs (20 atoms): 109 to 141 s each on 16 vCPUs (Intel Xeon).", "r²SCAN relaxation of the superlattice (120 atoms): 259 s on 16 vCPUs (Intel Xeon)."]}